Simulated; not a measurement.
{"formula": "K2Os3NbO12", "space_group": "C2", "property": "band gap", "method": {"name": "HSE06, without phonons or spin–orbit coupling", "program": "dft", "known_error": "In our one test on a magnet of a 4d or 5d metal HSE06's gap was about 2 eV wider than the measured one, and in 44 magnetic insulators of 3d metals it missed by 0.7 eV on average."}, "notes": ["Whether the gap is direct is judged in the zone of the magnetic cell, which is twice as large as the crystal's primitive cell and folds its bands.", "HSE06 with spin–orbit coupling isn't set up here for magnets.", "Spin–orbit coupling, which is left out, may change this gap.", "The remaining notes are on the crystal's structure and ground state.", "The magnetic orders were compared without spin–orbit coupling, which is strong on Os, and can change which is lowest.", "r²SCAN can choose the wrong magnetic order, or give one to a crystal that really has none."], "caution": "Some of these results are doubtful; see the notes after them.", "values": {"band_gap_eV": 1.06, "gap_type": "indirect, but nearly direct", "least_direct_gap_eV": 1.07, "band_gap_with_spin_orbit_eV": null}, "structure": {"cell": {"a": 12.341, "b": 7.194, "c": 7.26, "beta": 124.25}, "sites": [["K", "4c", 0.109, 0, 0.3547], ["Os", "2a", 0, 0.4257, 0], ["Os", "4c", 0.2424, 0.1771, 0.9812], ["Nb", "2b", 0, 0.4561, 0.5], ["O", "4c", 0.0674, 0.4193, 0.3127], ["O", "4c", 0.1163, 0.2215, 0.0466], ["O", "4c", 0.1226, 0.2214, 0.6814], ["O", "4c", 0.1241, 0.6085, 0.0543], ["O", "4c", 0.1311, 0.6229, 0.6953], ["O", "4c", 0.1905, 0.9215, 0.9527]], "relaxed_in": "r²SCAN", "starting_structure": "a calculated one from the Alexandria database"}, "ground_state": {"method": "r²SCAN", "program": "dft", "energy_above_hull_meV_per_atom": 39, "band_gap_eV": 0.05, "band_gap_with_spin_orbit_eV": 0.0, "magnetic_order": "antiferromagnetic"}, "notes_on_the_results": {"notes": ["HSE06 can hold up moments and open a false gap in a compound of a 4d or 5d metal that is really a metal, as many ruthenates and molybdates are.", "The remaining notes are on the crystal's structure and ground state.", "The crystal's relaxation began in space group R-3m with 18 atoms in the primitive cell, and didn't keep that symmetry.", "Against the structure on which the magnetic orders were first compared, the lowest one's relaxation shifts atoms by up to 0.52 Å."]}, "run_times": {"this_property": ["HSE06 single point with band energies (36 atoms, 15 k-points, bands at 10 k-points, spin-polarised): 4.8 min on 16 vCPUs (Intel Xeon)."]}}